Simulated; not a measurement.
{"fragment": "CH3OH", "formula": "CH4O", "covered_by": "Me-amd*, 4 in the cell, or 2.5 a nm²", "abbreviations": {"Me-amd": "N,N'-dimethylacetamidinate, C4H9N2"}, "face": "Ir(111)", "about": "Part of a network of reactions for the thermal atomic layer deposition of Ir on itself. The slab was cut from the crystal at rev-vdW-DF2's lattice (a = 3.859 Å), and is 11.1 Å thick, with its lowest 67% of atoms held. In rev-vdW-DF2's tests of this slab with Cl, CO and an adatom, a finer k-mesh than the energies' moved an energy of adsorption by up to 0.02 eV (1.0%), a wider cell (where the site was the same) by 0.05 eV (2.3%), and more held layers by 0.06 eV (2.9%), where the percentages are of those energies' mean size.", "method": "Plane-wave PAW DFT in our DFT code. rev-vdW-DF2 made the structures and vibrations, from starts that learned potentials proposed, and r²SCAN+rVV10, optB88-vdW and RPBE are single points on those structures. optB88-vdW is close kin to rev-vdW-DF2, so their agreement shows little. RPBE has no dispersion, so it binds large fragments too weakly, to the slab and to each other. A star marks what is adsorbed. Energies are electronic, with no zero-point energy unless they say so. PET-MAD ran with D3 dispersion. The slab is Ir150, with its lowest 100 atoms held, in a cell of 1.61 nm² by 30 Å, with a dipole correction. Its k-mesh is 2×2 shifted for structures and 3×3 shifted for energies, which are extrapolated from a Gaussian smearing of 0.2 eV. Each energy had a search for lower electronic states. rev-vdW-DF2's also tested for a magnet, and the other methods have spin only where it found one. In a bond or a structure the slab's atoms are marked (s) and the layer's (l), and z is from the slab's highest atom under the layer alone. Atoms count as bonded within 1.22 times the sum of their covalent radii plus 0.1 Å, and hollows of different stacking aren't told apart. Wavenumbers are with the slab held still, so by the reduced mass the stretch of a bond to one of its atoms is too low, by up to about half where that atom is much the lighter. The layer is held still too, so the stretch of a heavy atom's bond to one of its light atoms can be several times too low. The layer's copies are spectators, and whatever the equation names is added to them. Every structure has that same count, which stay whole on the slab but are arranged anew, and its energy is taken against the layer alone, as its own search arranged it, which needn't be the lowest way. What is added can squeeze the spectators into the rest of a small cell, which can cost more than on a wide face at this coverage. Only a metal atom that is added, bare or in a complex, may bond to spectators, and not if one of its ligands is their like. Any other bond to one counts as another species, and so as another step. Whether such a layer would form, or last at a process's temperature, isn't tested here.", "the_layer_alone_in_rev-vdW-DF2": {"copies_by_their_bonds": {"N to 1 Ir (×2)": 4}}, "known_errors": ["Against 9 binding energies of H, O and small molecules on Ru, Rh and Ir, derived from measurements, the mean absolute error was 0.33 eV (29% of the mean size) in rev-vdW-DF2, 0.49 (43%) in r²SCAN+rVV10, 0.33 (29%) in optB88-vdW and 0.29 (25%) in RPBE. In rev-vdW-DF2, all of them were too strong. RPBE's error is mostly that of NH₃ and two alkanes, which it binds too weakly or not at all. In rev-vdW-DF2, 7 differences between them of over 0.2 eV (0.61 on average) were 25% off, and 100% had the right sign. So rev-vdW-DF2 missed our pass mark (0.2 eV and 25%, with differences under 50% off and 85% right in sign). Trends between faces are barely tested. No measured case had a halogen, a precursor or a large ligand, or was on Mo or a compound.", "That check is of clean faces. Among spectators only two values were checked, water's binding among O on Ru and CO's barrier to burning among O on Rh (with 0.44 of a layer, against the measured 0.5), and the mean absolute error was 0.18 eV (20% of the mean size) in rev-vdW-DF2, 0.33 (37%) in r²SCAN+rVV10, 0.18 (21%) in optB88-vdW and 0.27 (30%) in RPBE. These are too few for a pass.", "A lower arrangement may exist. A fragment that is no step's reactant has seldom had such a start.", "Of 161 random states and tops on covered faces, a search twice as long from another seed found one lower by over 0.1 eV for 29 (18%), by 1.12 eV at most, and only a higher one for 25. It found one for 1 of the 2 that had none.", "In 14 random cases with no spin in the narrower cells, VASP's r²SCAN+rVV10 gave the saddles' heights over their two ends within 0.008 eV of this program's on average (1.0% of their mean size), and 0.04 eV at worst."], "search": "The learned potential PET-MAD relaxed 73 starts, and then 32 changes to the lowest. Another learned potential relaxed the lowest again. DFT relaxed 4 of the proposed structures.", "reaction": "CH3OH(g) → CH3OH*", "its_energy_eV": {"covered": {"rev-vdW-DF2": -0.69, "r²SCAN+rVV10": -0.75, "optB88-vdW": -0.8, "RPBE": -0.19, "range": "0.61 eV, 100% of their mean size (0.11 eV without RPBE)", "signs": "agree"}, "clean": {"rev-vdW-DF2": -0.71, "r²SCAN+rVV10": -0.9, "optB88-vdW": -0.73, "RPBE": -0.04}}, "rise_from_the_clean_face_eV": {"rev-vdW-DF2": 0.01, "r²SCAN+rVV10": 0.14, "optB88-vdW": -0.08, "RPBE": -0.15, "range": "0.29 eV, of values near zero (0.22 eV without RPBE)", "signs": "differ"}, "in_rev-vdW-DF2": {"bonded": "it lies clear of the slab", "bonded_on_the_clean_face": "O to 1 Ir", "bonds_to_the_slab_Å": "none, and the nearest contact is 2.84 Å", "own_bonds_Å": {"C1–H2": 1.11, "C1–H3": 1.1, "C1–H4": 1.11, "C1–O5": 1.42, "O5–H6": 0.99}, "bader_charge_e": -0.08, "bader_charges_e": {"C1": 0.5, "H2": -0.01, "H3": -0.01, "H4": 0.01, "O5": -1.09, "H6": 0.53}, "work_function_eV": {"the_layer_alone": 3.1, "with_it": 3.22}, "wavenumbers_cm-1": "63 70 91 109 134 145 479 1016 1063 1138 1347 1413 1423 1452 2877 2925 2980 3324", "to_the_nearest_spectators_Å": ["H2–H(l) 2.37", "O5–H(l) 2.61", "O5–H(l) 2.63"], "structure_Å": "C1 0.00 0.00 3.56; H2 0.77 -0.73 3.27; H3 0.04 0.15 4.65; H4 0.24 0.95 3.05; O5 -1.31 -0.46 3.24; H6 -1.37 -0.51 2.26; H(l) 2.88 -0.34 2.25; H(l) -3.92 -0.53 3.25; H(l) -2.60 -2.75 3.26"}, "notes": ["Some of the clean face's values are from a cell of another width.", "CH3OH* is bound differently on the clean face (O to 1 Ir), so the two faces' values are of unlike states."], "run_times": ["a search for a fragment's layers with the learned potential PET-MAD (270 atoms): 10,262 s on 16 vCPUs (AMD EPYC).", "anneals by molecular dynamics, and relaxations with a learned potential, and not DFT (210 atoms): 48 s on one shared H100.", "relaxations with a learned potential, and not DFT, 2 runs (210 to 216 atoms): 1 s each on one shared H100.", "rev-vdW-DF2 relaxation of a slab in our DFT code, 8 runs (210 to 216 atoms): 426 to 1,378 s each on 16 vCPUs (AMD EPYC, Intel Xeon).", "rev-vdW-DF2 single point on a slab in our DFT code, with a search for lower electronic states, 2 runs (210 to 216 atoms): 1,086 to 1,112 s each on 32 vCPUs (Intel Xeon).", "a search for a fragment's poses with the learned potential PET-MAD (156 atoms): 362 s on 16 vCPUs (AMD EPYC).", "a search for a fragment's poses among spectators with the learned potential PET-MAD (216 atoms): 1,317 s on 16 vCPUs (AMD EPYC).", "r²SCAN+rVV10 single point on a slab in our DFT code, with a search for lower electronic states, 2 runs (210 to 216 atoms): 612 to 1,037 s each on 32 vCPUs (Intel Xeon).", "optB88-vdW single point on a slab in our DFT code, with a search for lower electronic states, 2 runs (210 to 216 atoms): 194 to 366 s each on 32 vCPUs (Intel Xeon).", "RPBE single point on a slab in our DFT code, with a search for lower electronic states, 2 runs (210 to 216 atoms): 155 to 217 s each on 32 vCPUs (Intel Xeon).", "rev-vdW-DF2 single point on a slab in our DFT code, with a search for lower electronic states (210 atoms): 254 s on 16 vCPUs (Intel Xeon).", "rev-vdW-DF2 force constants of an adsorbate by finite differences in our DFT code (216 atoms): 3,661 s on 16 vCPUs (Intel Xeon)."]}